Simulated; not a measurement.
{"title": "A matched pair for the selective deposition of Mo: MoCl₅, with EtI as the inhibitor, on Mo(110) and on SiO₂", "precursor": "MoCl₅ [molybdenum pentachloride]", "inhibitor": "EtI [iodoethane]", "co-reactant": "H₂ [hydrogen]", "series": ["Selective deposition: MoCl₅ [molybdenum pentachloride], after each inhibitor, on two surfaces. The first is bare Mo(110), and the second is amorphous SiO₂ with 4.1 OH per nm²"], "method": "Plane-wave PAW DFT, on periodic slabs. Learned potentials quenched any glass and proposed the poses and paths, and r²SCAN+rVV10 refined the lowest, so it gives the structures, bond lengths and charges. The other functionals' energies are single points on those structures, with hybrids only where the slab has a gap. A lower pose or path may exist, and only a few sorts of first reaction were searched. On a layer those were up to three sorts at what is left of the surface, and one attack on the inhibitor.", "known_errors": "Such calculations failed our test of whether they predict a measured selectivity. A kinetic rule, which we fixed beforehand, turned their energies into a call of growth on one surface, on the other, or with no selectivity. It was right for 22 of 50 published cases (44%), where always saying “no selectivity” is right for 25. Of the 25 selective cases it got 6 and had 3 backwards, and it called 9 of the other 25 selective. Where all the functionals agreed it was right for 19 of 38. On 24 further cases it got 11, as does that same guess. This tests the slabs, the energies and that rule together, and says nothing of any one energy's accuracy. The simpler comparisons of rates that are given here weren't tested themselves, and neither they nor the methods' agreement should be read as a forecast of whether or where a film grows. Each surface is one small, ideal patch, which is taken to stay as it is. A rate is that of the most reactive site that was found, however scarce, so a face with few such sites can seem as reactive as one with many. Steps, grain boundaries, dirt, later reactions, the precursor's decomposition in the gas and the growth of nuclei are left out, so a ratio of first steps' rates isn't a film's selectivity. This method's transition states missed our check against measurements: r²SCAN+rVV10 put 18 of 19, mostly of small molecules on silicon and metals, lower against the gas than experiments do, and was off by 0.38 eV on average (76% of their mean size, or 3.7 decades in a rate at 250 °C), and rev-vdW-DF2 by 0.30 eV (59%). A second check judged r²SCAN+rVV10's mean errors by pass marks that we fixed beforehand. Its measurements are mostly of small molecules, and its desorptions mostly of weakly bound ones, near 200 K. The 55 free-energy barriers to desorption from metals were 22% off, mostly too high, which passes, but is no better than guessing one value for all (rev-vdW-DF2 was 30% off, mostly too low, and misses). Without Au and Ag r²SCAN+rVV10's error is 32%, which would miss. The 31 on bare oxides and graphite were 18% off, which passes (rev-vdW-DF2 was 29% off, and misses). The 20 prefactors of desorption were 1.5 decades off, mostly too high, which only just passes, but is no better than guessing one value for all. The 16 free-energy barriers to a first reaction on metals were 26% off, mostly too low, which misses (rev-vdW-DF2 was 26% off, mostly too low, and misses). The 14 free-energy barriers to a layer's decomposition on metals were 51% off, mostly too high, which misses, and is no better than guessing one value for all (rev-vdW-DF2 was 50% off, and misses). The worst was four times too high, in a perfect layer that left its fragments no free site, and 3 more layers gave no value. The 10 chances that a precursor reacts at a collision were 4.2 decades off, too high in 8, which misses, and is no better than guessing one value for all (rev-vdW-DF2 was 4.0 decades off, too high in 8, and misses). About half of those references are our estimates from the dose that saturates a face, whereas the calculation is for its best site. The 12 chances that H₂ or CH₄ reacts at a collision with a metal were 1.6 decades off, too high in 12, which passes (rev-vdW-DF2 was 1.0 decades off, too high in 10, and passes). The 43 full layers' densities were 27% off, which misses. On metals the outcome was right for 42 of 43 molecules that react on heating, and 18 of 27 that leave whole, which misses. Another 5 of its slowest cases hadn't ended. No rate was checked for a precursor of Mo, Ru or Hf, on a native oxide, or for any precursor on a layer. The SiO₂ slab isn't in its lowest form. The values here count from the slab as it was prepared, unless they say otherwise.", "definitions": "Energies are electronic ones, in eV, with no zero-point term. A binding energy, a top and a reaction energy count from the surface and the molecule apart, and are negative where they lie lower. A reaction's top is its highest saddle, or what stands in for one, and its products may lie higher still. Its barrier is that top above the whole molecule's bound state, as it's given. No barrier was searched between that state and the gas or a path's start, so the desorption barrier is taken as the binding's size. A reaction's values are those of the site where its path was followed, and its product may lie lower at another. A table of the fastest reaction's rates takes each method's own fastest at each temperature. But on a layer each reaction's way in from the gas was followed too, and gives the top where it's the harder step. A layer's loss counts from the intact layer, with any co-reactant apart. It's that of one of the better-held molecules, so a weaker one may go sooner, and the last ones later. A method that has no value for it is given r²SCAN+rVV10's in the fates. Those and the uptakes are a freshly dosed layer's, before any co-reactant. A star marks what is bound to the surface, and ·H a molecule or ligand that has taken up a hydrogen.", "rates": {"about": "Rates are by transition-state theory, from each named method's energies on r²SCAN+rVV10's structures, with a value for each temperature. The spread is the range of the methods' logarithms. rev-vdW-DF2 and optB88-vdW are close kin, so their agreement shows little. Gases are ideal, with their translation, rigid rotation, symmetry number and spin. Calculated vibrations are r²SCAN+rVV10's harmonic ones, of the whole molecule and of the surface's light atoms that it engages. A small imaginary one counts as real, and any under 50 cm⁻¹ is raised to that. Vibrations from the clean face are r²SCAN+rVV10's harmonic ones for the same sort of state without the inhibitor, so they leave out any entropy that crowding takes. Estimated vibrations come from a rule of ours, which turns a gas's rigid motions into soft vibrations and is fitted to calculated ones, so their prefactors are only typical ones. On 919 calculated states, most of them outside that fit, it misses the free energy's thermal part by 12% on average (about 13-fold in a rate at 280 °C), and by far more with bulky ligands, so it's shifted to match a like calculated state where there is one. Every site is taken to cover 0.2 nm², to match the calculated one, to ignore its neighbours and to trap each molecule that strikes it while it's empty. Desorption follows from that by detailed balance. “At once” marks a constant over kT/h, about 10¹³ s⁻¹, where this theory fails and no spread is given. A reaction's rate is how fast an unreacted site is converted for good, if that were its only reaction. A product can fall back until its by-product leaves, or until a further step uses it up, which is assumed to take a second. Only the time that a site spends unreacted is counted, so a rate can exceed that step's. A reaction with no barrier, whose product lies below the bound molecule, is taken straight from the gas, with no wait as that molecule, so its rate is an upper limit. A layer's group that leaves as a molecule counts as lost only once it's in the gas. The rate includes the wait for a molecule, so it can't exceed the collisions, and methods that all reach that limit may still differ on the barrier. Tunnelling, other conformers and a weakly bound molecule's free gliding are left out, so the spread isn't the whole error. These are single steps on an ideal face, and not rates of growth.", "celsius": [250, 400, 550], "pressures_Pa": {"precursor": 10, "inhibitor": 100, "co-reactant": 100}}, "surfaces": {"Mo(110)": {"is": "bare Mo(110)", "work_function_eV": {"r²SCAN+rVV10": 4.74}}, "SiO₂": {"is": "amorphous SiO₂ with 4.1 OH per nm²", "note": "This is one patch of 1.5 nm² of one glass, whose sites differ from each other and from other patches'. It has strained small rings, and hollows about 5 Å deep.", "slab's_band_edges_from_the_vacuum_eV": {"r²SCAN+rVV10": {"highest_filled": -8.15, "lowest_empty": -1.93}, "HSE06-D3(BJ)": {"highest_filled": -9.09, "lowest_empty": -1.75}}}}, "precursor_on_the_clean_surfaces": {"Mo(110)": {"cell": "1.12 nm², 64 atoms before the gas, 3×3 k-points and 510 eV", "doubts": ["Some of these results are doubtful; see the notes after them."], "whole_molecule": {"held_by": "4 bonds between its Mo and the face's Mo and 8 bonds between its Cl and the face's Mo", "shortest_distances_Å": {"its Mo to the face's Mo": 2.58, "its Cl to the face's Mo": 2.41}, "its_most_stretched_bond": "Mo–Cl, by 16%", "bader_charge_of_the_bound_molecule_e": -1.8, "binding_energy_eV": {"r²SCAN+rVV10": -6.78, "rev-vdW-DF2": -6.31, "optB88-vdW": -6.23, "spread": "0.55 eV (8%)"}, "vibrations": "calculated", "desorption": {"log10_prefactor_per_second_at_400_C": 17.4, "log10_rate_constant_per_second": {"r²SCAN+rVV10": [-46.6, -32.3, -23.3], "rev-vdW-DF2": [-42.0, -28.8, -20.4], "optB88-vdW": [-41.3, -28.2, -19.9], "spread": [5.3, 4.1, 3.4]}}}, "fastest_reaction_by_r²SCAN+rVV10_at_400_C": {"equation": "MoCl₅ → MoCl₄* + Cl*", "doubts": ["Some of these results are doubtful; see the notes after them."], "sort": "scission of its Mo–Cl bond", "bader_charge_of_the_gas's_atoms_at_its_end_e": -2.19, "reaction_energy_eV": {"r²SCAN+rVV10": -7.56, "rev-vdW-DF2": -6.98, "optB88-vdW": -6.85, "spread": "0.71 eV (9%)"}, "vibrations": "calculated", "notes_on_the_results": {"doubts": ["No barrier was found on the path to its product, so its rate is an upper limit."]}}, "log10_rate_of_the_fastest_reaction_per_site_per_second": {"r²SCAN+rVV10": [4.1, 4.1, 4.0], "rev-vdW-DF2": [4.1, 4.1, 4.0], "optB88-vdW": [4.1, 4.1, 4.0], "spread": [0.0, 0.0, 0.0]}, "notes_on_the_results": {"doubts": ["The search for poses also met a reacted state (MoCl₅ → MoCl₃* + Cl* + Cl*) at about -7.7 eV in r²SCAN+rVV10, below the bound molecule and every product on the surface that is given. No path to it is given, so the molecule may be held more firmly than these values and rates suggest."]}}, "SiO₂": {"cell": "1.45 nm², 101 atoms before the gas, 1×1 k-points and 540 eV", "whole_molecule": {"held_by": "1 bond between its Mo and the face's O and 1 hydrogen bond between its Cl and the face's H", "shortest_distances_Å": {"its Mo to the face's O": 2.28, "its Cl to the face's H": 2.11}, "bader_charge_of_the_bound_molecule_e": -0.04, "binding_energy_eV": {"r²SCAN+rVV10": -1.08, "rev-vdW-DF2": -0.9, "optB88-vdW": -1.18, "HSE06-D3(BJ)": -1.15, "spread": "0.28 eV (26%)"}, "vibrations": "calculated", "desorption": {"log10_prefactor_per_second_at_400_C": 17.6, "log10_rate_constant_per_second": {"r²SCAN+rVV10": [8.3, 10.4, 11.7], "rev-vdW-DF2": [10.0, 11.7, 12.8], "optB88-vdW": [7.4, 9.7, 11.1], "HSE06-D3(BJ)": [7.6, 9.9, 11.3], "spread": [2.6, 2.0, 1.7]}}}, "fastest_reaction_by_r²SCAN+rVV10_at_400_C": {"equation": "O–H* + MoCl₅ → O–MoCl₄* + HCl", "doubts": ["Some of these results are doubtful; see the notes after them."], "sort": "exchange of its Cl with the face's O–H", "lengths_at_its_top_Å": {"O–H, parting": 1.83, "H–Cl, forming": 1.31, "Mo–O, forming": 1.96}, "barrier_eV": {"r²SCAN+rVV10": 0.66, "rev-vdW-DF2": 0.6, "optB88-vdW": 0.56, "HSE06-D3(BJ)": 0.64, "spread": "0.10 eV (15%)"}, "top_eV": {"r²SCAN+rVV10": -0.41, "rev-vdW-DF2": -0.31, "optB88-vdW": -0.62, "HSE06-D3(BJ)": -0.51, "spread": "0.31 eV (76%)"}, "reaction_energy_with_the_by_product_in_the_gas_eV": {"r²SCAN+rVV10": -0.2, "rev-vdW-DF2": -0.15, "optB88-vdW": -0.4, "HSE06-D3(BJ)": -0.35, "spread": "0.25 eV (125%)"}, "the_same_with_the_product_settled_to_a_lower_form_which_the_rates_do_not_use_eV": {"r²SCAN+rVV10": -0.67, "rev-vdW-DF2": -0.5, "optB88-vdW": -0.65, "HSE06-D3(BJ)": -0.72, "spread": "0.22 eV (33%)"}, "desorption_barrier_of_the_by_product_eV": {"r²SCAN+rVV10": 0.34, "rev-vdW-DF2": 0.31, "optB88-vdW": 0.4, "HSE06-D3(BJ)": 0.37, "spread": "0.09 eV (26%)"}, "vibrations": "calculated", "log10_prefactor_per_second_at_400_C": 13.3, "notes_on_the_results": {"doubts": ["Another proposed path, which might be lower, came to nothing in DFT."]}}, "log10_rate_of_the_fastest_reaction_per_site_per_second": {"r²SCAN+rVV10": [3.1, 2.3, 1.8], "rev-vdW-DF2": [2.2, 1.6, 1.2], "optB88-vdW": [4.1, 3.7, 3.1], "HSE06-D3(BJ)": [3.8, 3.0, 2.4], "spread": [1.9, 2.1, 1.9]}, "other_reactions": [{"equation": "MoCl₅ → MoCl₄* + Cl*", "no_result": "DFT followed it, but its top, its product or its rate was unsound, so its values are left out. As calculated it wasn't clearly faster than those that are given, though it might be."}]}}, "inhibitor_on_the_clean_surfaces": {"Mo(110)": {"cell": "1.12 nm², 64 atoms before the gas, 3×3 k-points and 510 eV", "whole_molecule": {"held_by": "2 bonds between its I and the face's Mo", "shortest_distances_Å": {"its I to the face's Mo": 2.8}, "its_most_stretched_bond": "C–I, by 5%", "bader_charge_of_the_bound_molecule_e": -0.11, "binding_energy_eV": {"r²SCAN+rVV10": -1.56, "rev-vdW-DF2": -1.41, "optB88-vdW": -1.4, "spread": "0.16 eV (10%)"}, "vibrations": "calculated", "desorption": {"log10_prefactor_per_second_at_400_C": 15.9, "log10_rate_constant_per_second": {"r²SCAN+rVV10": [2.0, 5.1, 7.1], "rev-vdW-DF2": [3.4, 6.2, 8.0], "optB88-vdW": [3.5, 6.3, 8.0], "spread": [1.5, 1.2, 0.9]}}}, "fastest_reaction_by_r²SCAN+rVV10_at_400_C": {"equation": "EtI → I* + C₂H₅*", "doubts": ["Some of these results are doubtful; see the notes after them."], "sort": "scission of its C–I bond", "lengths_at_its_top_Å": {"C–I, parting": 2.59}, "bader_charge_of_the_gas's_atoms_at_its_end_e": -1.0, "barrier_eV": {"r²SCAN+rVV10": 0.09, "rev-vdW-DF2": 0.09, "optB88-vdW": 0.09, "spread": "0.00 eV"}, "top_eV": {"r²SCAN+rVV10": -1.47, "rev-vdW-DF2": -1.31, "optB88-vdW": -1.31, "spread": "0.16 eV (11%)"}, "reaction_energy_eV": {"r²SCAN+rVV10": -3.74, "rev-vdW-DF2": -3.37, "optB88-vdW": -3.26, "spread": "0.48 eV (13%)"}, "vibrations": "calculated and estimated", "log10_prefactor_per_second_at_400_C": 12.0, "notes_on_the_results": {"doubts": ["Another proposed path, which might be lower, came to nothing in DFT."]}}, "log10_rate_of_the_fastest_reaction_per_site_per_second": {"r²SCAN+rVV10": [5.3, 5.2, 5.2], "rev-vdW-DF2": [5.3, 5.2, 5.2], "optB88-vdW": [5.3, 5.2, 5.2], "spread": [0.0, 0.0, 0.0]}, "other_reactions": [{"equation": "EtI → C₂H₅* + I*", "r²SCAN+rVV10": {"reaction_energy_eV": -3.74}, "notes_on_the_results": {"doubts": ["No path was found."]}}]}, "SiO₂": {"cell": "1.45 nm², 101 atoms before the gas, 1×1 k-points and 540 eV", "whole_molecule": {"held_by": "1 hydrogen bond between its I and the face's H", "shortest_distances_Å": {"its I to the face's H": 2.71}, "bader_charge_of_the_bound_molecule_e": 0.06, "binding_energy_eV": {"r²SCAN+rVV10": -0.75, "rev-vdW-DF2": -0.73, "optB88-vdW": -0.93, "HSE06-D3(BJ)": -0.88, "ωB97M-V": -0.76, "spread": "0.20 eV (27%)"}, "vibrations": "calculated", "desorption": {"log10_prefactor_per_second_at_400_C": 15.9, "log10_rate_constant_per_second": {"r²SCAN+rVV10": [10.1, 11.4, 12.2], "rev-vdW-DF2": [10.3, 11.6, 12.4], "optB88-vdW": [8.4, 10.1, 11.1], "HSE06-D3(BJ)": [8.8, 10.4, 11.4], "ωB97M-V": [10.0, 11.4, 12.2], "spread": [1.9, 1.5, 1.3]}}}, "fastest_reaction_by_r²SCAN+rVV10_at_400_C": {"equation": "O–H* + EtI → O–C₂H₅* + HI", "sort": "exchange of its I with the face's O–H", "lengths_at_its_top_Å": {"O–H, parting": 0.99, "C–I, parting": 3.26, "H–I, forming": 2.37, "C–O, forming": 2.37}, "barrier_eV": {"r²SCAN+rVV10": 2.0, "rev-vdW-DF2": 1.96, "optB88-vdW": 1.98, "HSE06-D3(BJ)": 2.22, "spread": "0.26 eV (13%)"}, "top_eV": {"r²SCAN+rVV10": 1.26, "rev-vdW-DF2": 1.24, "optB88-vdW": 1.05, "HSE06-D3(BJ)": 1.34, "spread": "0.29 eV (23%)"}, "reaction_energy_with_the_by_product_in_the_gas_eV": {"r²SCAN+rVV10": 0.35, "rev-vdW-DF2": 0.32, "optB88-vdW": 0.27, "HSE06-D3(BJ)": 0.33, "spread": "0.08 eV (23%)"}, "desorption_barrier_of_the_by_product_eV": {"r²SCAN+rVV10": 0.52, "rev-vdW-DF2": 0.5, "optB88-vdW": 0.58, "HSE06-D3(BJ)": 0.61, "spread": "0.11 eV (21%)"}, "vibrations": "calculated", "log10_prefactor_per_second_at_400_C": 12.9}, "log10_rate_of_the_fastest_reaction_per_site_per_second": {"r²SCAN+rVV10": [-10.7, -7.9, -6.1], "rev-vdW-DF2": [-10.5, -7.7, -5.9], "optB88-vdW": [-8.7, -6.4, -4.8], "HSE06-D3(BJ)": [-11.4, -8.5, -6.6], "spread": [2.7, 2.1, 1.8]}}}, "inhibitor_layers": {"Mo(110)": {"form": "a layer of C₂H₅ and I from EtI, held by C–Mo bonds (EtI → C₂H₅* + I*)", "molecules_in_the_cell": 4, "molecules_per_nm2": 2.6, "height_Å": 3.4, "bonds_to_the_face_of_its_largest_fragment": {"C–Mo": {"for_each_molecule": 4.0, "mean_Å": 2.45}}, "share_of_the_face_hidden_from_above": 0.79, "widest_opening_from_above_Å": 2.0, "widest_opening_with_one_missing_Å": 4.2, "energy_of_adding_the_first_eV": {"r²SCAN+rVV10": -3.95, "rev-vdW-DF2": -3.59, "optB88-vdW": -3.47, "spread": "0.48 eV (12%)"}, "loss_by_heat": {"equation": "C₂H₅* → C₂H₄ + H*", "doubts": ["Some of these results are doubtful; see the notes after them."], "top_eV": {"r²SCAN+rVV10": 0.31, "rev-vdW-DF2": 0.29, "optB88-vdW": 0.33, "spread": "0.04 eV (13%)"}, "note": "In r²SCAN+rVV10 its top is crossed far faster than this, and the rate is set by the escape of what leaves.", "reaction_energy_with_the_by_product_adsorbed_eV": {"r²SCAN+rVV10": -0.01, "rev-vdW-DF2": 0.0, "optB88-vdW": 0.03, "spread": "0.04 eV"}, "reaction_energy_with_the_by_product_in_the_gas_eV": {"r²SCAN+rVV10": 1.22, "rev-vdW-DF2": 1.07, "optB88-vdW": 1.03, "spread": "0.19 eV (16%)"}, "vibrations": "calculated", "log10_rate_per_molecule_per_second": {"r²SCAN+rVV10": [5.8, 8.3, 9.8], "rev-vdW-DF2": [7.3, 9.4, 10.7], "optB88-vdW": [7.9, 9.9, 11.0], "spread": [2.1, 1.6, 1.2]}, "notes_on_the_results": {"doubts": ["The layer is crowded, in that its weakest molecule gains 0.7 eV less than a lone one in r²SCAN+rVV10. Any one molecule's loss can relieve that, so a fast loss may only thin the layer."]}}, "loss_by_H₂": {"equation": "C₂H₅* + H₂ → C₂H₆ + H*", "doubts": ["Some of these results are doubtful; see the notes after them."], "top_eV": {"r²SCAN+rVV10": 0.43, "rev-vdW-DF2": 0.48, "optB88-vdW": 0.48, "spread": "0.05 eV (12%)"}, "reaction_energy_with_the_by_product_in_the_gas_eV": {"r²SCAN+rVV10": -0.51, "rev-vdW-DF2": -0.5, "optB88-vdW": -0.5, "spread": "0.01 eV (2%)"}, "vibrations": "calculated", "log10_rate_per_molecule_per_second": {"r²SCAN+rVV10": [-1.0, 0.3, 1.0], "rev-vdW-DF2": [-1.3, 0.0, 0.7], "optB88-vdW": [-1.3, 0.0, 0.7], "spread": [0.3, 0.3, 0.3]}, "notes_on_the_results": {"doubts": ["Its saddle is very loose, or another motion's.", "The layer is crowded, in that its weakest molecule gains 0.7 eV less than a lone one in r²SCAN+rVV10. Any one molecule's loss can relieve that, so a fast loss may only thin the layer."]}}}, "SiO₂": {"no_layer": "No layer was built, since by r²SCAN+rVV10 the whole molecule leaves within a second even at 100 °C, and no reaction that was found would leave a lasting product within an hour at 1 kPa and up to 400 °C."}}, "precursor_on_a_full_layer": {"Mo(110)": {"note": "These take the layer as given, though r²SCAN+rVV10 doesn't show it to stay at 250 or 400 or 550 °C.", "cell": "1.54 nm², with 120 atoms in the slab and its layer, 2×2 k-points and a cutoff of 510 eV", "doubts": ["Some of these results are doubtful; see the notes after them."], "not_searched": ["No further reaction was searched, since in the learned potential the precursor reacts freely with the face itself.", "The products of scission of its Mo–Cl bond didn't keep their bonds as DFT relaxed them."], "whole_molecule": {"held_by": "bonding of its Mo to the face's Mo and bonding of its Cl to the face's Mo", "shortest_distances_Å": {"its Cl to the face's Mo": 2.45, "its Mo to the face's Mo": 2.67}, "height_of_its_Mo_above_the_undisturbed_layer's_highest_heavy_atom_Å": -0.5, "bader_charge_of_the_bound_molecule_e": -1.79, "binding_energy_eV": {"r²SCAN+rVV10": -4.15, "rev-vdW-DF2": -3.84, "optB88-vdW": -3.98, "spread": "0.31 eV (7%)"}, "vibrations": "estimated", "desorption": {"log10_prefactor_per_second_at_400_C": 18.1, "log10_rate_constant_per_second": {"r²SCAN+rVV10": [-20.6, -11.9, -6.5], "rev-vdW-DF2": [-17.6, -9.6, -4.6], "optB88-vdW": [-19.0, -10.7, -5.5], "spread": [3.0, 2.3, 1.9]}}}, "fastest_reaction_by_r²SCAN+rVV10_at_400_C": {"equation": "MoCl₅ → its products* (Mo–Cl parted)", "doubts": ["Some of these results are doubtful; see the notes after them."], "sort": "the reaction of a pose as DFT relaxed it", "reaction_energy_eV": {"r²SCAN+rVV10": -2.36, "rev-vdW-DF2": -1.86, "optB88-vdW": -2.06, "spread": "0.50 eV (21%)"}, "vibrations": "estimated", "notes_on_the_results": {"doubts": ["No barrier was found on the path to its product. By r²SCAN+rVV10 at 400 °C its product mostly falls back, so its rate rests on the assumed further step, and would be higher if that is quicker.", "That nothing hinders its way from the gas is the learned potential's finding alone.", "Its product has a MoCl₄ with no bond to the face or the layer. Whether that would stay wasn't calculated."]}}, "log10_rate_of_the_fastest_reaction_per_site_per_second": {"r²SCAN+rVV10": [-17.2, -13.4, -11.0], "rev-vdW-DF2": [-19.0, -14.8, -12.1], "optB88-vdW": [-18.5, -14.4, -11.8], "spread": [1.8, 1.4, 1.1]}, "notes_on_the_results": {"doubts": ["The search moved inhibitors by up to 4.1 Å across the face, and the energies include that. No barrier to those moves was calculated, so the layer may block more than this shows."]}}}, "precursor_on_a_layer_with_one_molecule_missing": {"Mo(110)": {"note": "These take the layer as given, though r²SCAN+rVV10 doesn't show it to stay at 250 or 400 or 550 °C.", "cell": "1.54 nm², with 112 atoms in the slab and its layer, 2×2 k-points and a cutoff of 510 eV", "doubts": ["Some of these results are doubtful; see the notes after them."], "not_searched": ["No further reaction was searched, since in the learned potential the precursor reacts freely with the face itself."], "whole_molecule": {"held_by": "bonding of its Mo to the face's Mo and bonding of its Cl to the face's Mo", "shortest_distances_Å": {"its Cl to the face's Mo": 2.43, "its Mo to the face's Mo": 2.63}, "height_of_its_Mo_above_the_undisturbed_layer's_highest_heavy_atom_Å": -0.4, "bader_charge_of_the_bound_molecule_e": -1.87, "binding_energy_eV": {"r²SCAN+rVV10": -5.13, "rev-vdW-DF2": -4.65, "optB88-vdW": -4.62, "spread": "0.51 eV (10%)"}, "vibrations": "estimated", "desorption": {"log10_prefactor_per_second_at_400_C": 18.1, "log10_rate_constant_per_second": {"r²SCAN+rVV10": [-30.1, -19.3, -12.5], "rev-vdW-DF2": [-25.5, -15.7, -9.6], "optB88-vdW": [-25.1, -15.5, -9.4], "spread": [5.0, 3.8, 3.1]}}}, "fastest_reaction_by_r²SCAN+rVV10_at_400_C": {"equation": "MoCl₅ → MoCl₄* + Cl*", "doubts": ["Some of these results are doubtful; see the notes after them."], "sort": "scission of its Mo–Cl bond", "reaction_energy_eV": {"r²SCAN+rVV10": -5.99, "rev-vdW-DF2": -5.52, "optB88-vdW": -5.46, "spread": "0.53 eV (9%)"}, "vibrations": "from the clean face and estimated", "notes_on_the_results": {"doubts": ["No barrier was found on the path to its product, so its rate is an upper limit.", "That nothing hinders its way from the gas is the learned potential's finding alone.", "The search moved inhibitors by up to 4.8 Å across the face, and the energies include that. No barrier to those moves was calculated, so the layer may block more than this shows."]}}, "log10_rate_of_the_fastest_reaction_per_site_per_second": {"r²SCAN+rVV10": [4.1, 4.1, 4.0], "rev-vdW-DF2": [4.1, 4.1, 4.0], "optB88-vdW": [4.1, 4.1, 4.0], "spread": [0.0, 0.0, 0.0]}, "other_reactions": [{"equation": "MoCl₅ → its products* (Mo–Cl parted)", "doubts": ["Some of these results are doubtful; see the notes after them."], "r²SCAN+rVV10": {"reaction_energy_eV": -4.75}, "notes_on_the_results": {"doubts": ["No barrier was found.", "At 400 °C its product mostly falls back.", "That nothing hinders its way from the gas is the learned potential's finding alone."]}}], "notes_on_the_results": {"doubts": ["The search moved inhibitors by up to 3.0 Å across the face, and the energies include that. No barrier to those moves was calculated, so the layer may block more than this shows."]}}}, "comparison": {"about": "These are calculated steps on ideal slabs, and no forecast of whether or where a film grows, even where the methods agree. A rule that we built on such steps called 22 of 50 published cases of selective deposition rightly (44%), where always saying “no selectivity” gets 25. What follows comes from the same states as the rates above. The precursor's uptake is how often an empty site gains it for at least a second. Where the bound molecule stays that long, every collision is assumed to count, less any that a calculated saddle before that state turns back. Otherwise it's the collisions times the chance of its likeliest reaction that leaves its central atom there. It has a range where a product can fall back or carry that atom off, or where the whole molecule, if it ignored its neighbours, would fill most sites but leaves within a second, as the further step that uses that state up takes a second or no time. Where r²SCAN+rVV10 has a by-product leave within that second, its calculated exit is the further step, and gives no range. By our own criterion the inhibitor stays where a lone molecule takes the layer's form within 100 s at 100 Pa, and then can't return to the gas within a second. A form that loses an H to a metal, or an acidic one to a bare metallic nitride's N or a metal's adsorbed O (whose hop to the metal is assumed), stays instead unless it's over 0.2 eV uphill in free energy, with that H adsorbed or gone as H₂ at 0.1 Pa, and always where we lack the H's energy. The layer is then taken to be complete, unless heat removes one of its molecules, or takes one over the top of a scission on a metal (other than a β hydrogen's), within a second, which may only thin it, and the precursor then has no rate. Nor has it where a form that wouldn't last crosses such a top, or loses one of two fragments other than H, sooner than it returns to the gas. Otherwise, where no form stays the surface is taken to be clean, though a few molecules may still break there, and where only another form does, whose layer wasn't calculated, the precursor has no rate. A layer is full by our own cut-off on what a further molecule gains, and a missing molecule's site is as it was before the inhibitor came. Further bonds, cross-links and reactions of a molecule's leftover ligands are left out, and only a few sorts of loss were searched. A form that has given off a by-product is assumed not to return, though on a hydroxylated oxide it might, by taking a neighbouring OH's proton.", "the_inhibitor's_fate": {"Mo(110)": {"r²SCAN+rVV10": ["thins or decomposes", "thins or decomposes", "thins or decomposes"], "rev-vdW-DF2": ["thins or decomposes", "thins or decomposes", "thins or decomposes"], "optB88-vdW": ["thins or decomposes", "thins or decomposes", "thins or decomposes"]}, "SiO₂": {"r²SCAN+rVV10": ["reacts too slowly to stay", "reacts too slowly to stay", "reacts too slowly to stay"], "rev-vdW-DF2": ["reacts too slowly to stay", "reacts too slowly to stay", "reacts too slowly to stay"], "optB88-vdW": ["reacts too slowly to stay", "reacts too slowly to stay", "reacts too slowly to stay"], "HSE06-D3(BJ)": ["reacts too slowly to stay", "reacts too slowly to stay", "reacts too slowly to stay"]}}, "log10_of_the_precursor's_uptake_on_Mo(110)_over_that_on_SiO₂": {"without the inhibitor": {"r²SCAN+rVV10": [1.0, 1.8, 2.2], "rev-vdW-DF2": [2.0, 2.5, 2.8], "optB88-vdW": [0.0, 0.4, 1.0], "spread": [2.0, 2.1, 1.8]}}, "at_400_C": {"the inhibitor": "By r²SCAN+rVV10, on Mo(110) the inhibitor thins or decomposes, and on SiO₂ it reacts too slowly to stay. On Mo(110) heat removes a better-held molecule of the layer in about 10^-8 s (C₂H₅* → C₂H₄ + H*, +1.2 eV). What that leaves can differ from the calculated gap. On Mo(110) H₂ removes a better-held molecule of the layer in very roughly 10^0 s (C₂H₅* + H₂ → C₂H₆ + H*, -0.5 eV), which may only thin it, as it's crowded. What that leaves can differ from the calculated gap.", "without the inhibitor": "By r²SCAN+rVV10, on Mo(110) the precursor binds by 6.8 eV and stays, and is assumed to be taken up at every collision, which is an upper limit, as any barrier on its way in is left out. On SiO₂ the precursor is taken up by reacting (O–H* + MoCl₅ → O–MoCl₄* + HCl), at about 10^2 s⁻¹. On SiO₂ that reaction may have an easier way than the one that is given, so the rate may be too low. Its calculated uptake is at least tenfold faster on Mo(110) by r²SCAN+rVV10 and rev-vdW-DF2, but within tenfold on the two by optB88-vdW. It's over 1 s⁻¹ on both by all 3 methods."}}, "run_times": {"about": "Measured hours of all the calculations that this pair draws on, most of which other records share. A card is a GPU.", "programs": ["dft", "dft", "PET-MAD-S 1.6.0", "simple-dftd3 1.7"], "r²SCAN+rVV10": {"core_hours": 1788.89}, "rev-vdW-DF2": {"core_hours": 105.82}, "optB88-vdW": {"core_hours": 115.83}, "HSE06-D3(BJ)": {"core_hours": 5.58, "card_hours": 0.06}, "ωB97M-V": {"core_hours": 2.07, "card_hours": 0.01}, "searches, and other runs": {"core_hours": 287.79, "card_hours": 0.12}}}